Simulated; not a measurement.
{"formula": "Na2Se3", "space_group": "Pnma", "property": "point defect", "of": {"defect": "Sb on Se's site", "site": ["Se", "4c", 0.3813, 0.25, 0.197]}, "method": {"name": "HSE06 supercell at one k-point, with the atoms held where r²SCAN left them after a search in PBEsol, and corrected for its size", "program": "VASP 6.6.1, with our DFT code for the band gap and the permittivities, our DFT code for the search for higher spins, and pydefect 0.10.1 for the correction"}, "notes": ["Only the nearest neighbours are listed, so longer bonds may be left out."], "caution": "Some of these results are doubtful; see the notes after them.", "values": {"host_band_gap_eV": 1.4, "stable_charges": [1, 0, -1], "transition_levels": [{"charges": "+1/0", "above_valence_band_eV": null, "below_conduction_band_eV": null}, {"charges": "0/-1", "above_valence_band_eV": 1.22, "below_conduction_band_eV": 0.17}]}, "structure": {"cell": {"a": 14.012, "b": 8.409, "c": 4.204}, "sites": [["Na", "8d", 0.1216, 0.0265, 0.2003], ["Se", "4c", 0.0204, 0.25, 0.647], ["Se", "4c", 0.2455, 0.25, 0.843], ["Se", "4c", 0.3813, 0.25, 0.197]], "relaxed_in": "r²SCAN", "starting_structure": "a guess, made by putting other elements into another crystal's structure, and relaxing or resizing it with learned potentials"}, "ground_state": {"method": "r²SCAN", "program": "our DFT code", "energy_above_hull_meV_per_atom": 0, "magnetic_order": "none"}, "notes_on_the_results": {"notes": ["Charges from +1 to −1 were calculated, in a supercell of 80 atoms whose images lie 11.9 Å apart. There, at one mean-value k-point, away from Γ, VASP relaxed eleven defect structures with PBEsol, and then, with r²SCAN, the best at each charge that the defect held. A relaxation stops, often at its first step in the second functional, once it is predicted to gain under 4 meV more in the first or 8 meV in the second, and that gain is counted. One that runs out of steps may have up to 50 meV left. The size correction (after Kumagai and Oba) uses a static permittivity of 6.0 to 18.8 by axis. Of three sites it is on the one that is lowest at a charge of −1, by 0.61 and 0.71 eV in PBEsol. Its other charges were started only there, and on another site its levels may differ.", "VASP then ran HSE06 on three of the defect's structures and on the perfect cell, with the atoms held. Those are the states that were stable in r²SCAN or might become so, and the hybrid hasn't tested any other charge. The valence-band top is the perfect cell's highest level, moved by r²SCAN's step from its k-point to the true top, and the gap of 1.4 eV is HSE06's by our DFT code.", "As the Fermi level rises through the gap, the defect's charge goes from +1 to 0, then −1. (0/−1) lies 1.22 eV above the valence-band top and 0.17 eV below the conduction-band bottom.", "At a charge of −1, it has 2 Se at 2.68 Å and 4 Na at 3.14 to 3.19 Å, where Se had 2 Se at 2.42 Å and 4 Na at 3.14 Å. At a charge of 0, with one unpaired electron and 59% of the atoms' spin on one Sb, it has 2 Se at 2.60 Å, where Se had 2 Se at 2.42 Å. At a charge of +1, it has 2 Se at 2.56 Å, where Se had 2 Se at 2.42 Å.", "Where a closed shell's last filled and first empty orbitals lay close in energy and were at least partly localised, our DFT code relaxed it in r²SCAN both without spin and as a triplet. For the charge of +1, where they lay 0.35 eV apart, the triplet puts a hole into the valence band, and so isn't counted as a state of the defect; its total energy is 0.24 eV higher than the closed shell's. For the charge of −1, where they lay 0.31 eV apart, the triplet was then relaxed in VASP too, and there it lies 0.01 eV higher than the closed shell. So the spin at −1 is unsure in r²SCAN. Our DFT code then ran HSE06 on both spins, each held at its own structure in r²SCAN. In HSE06 the triplet at +1 puts a carrier into a band. At the closed shell's structure instead, the triplet puts a carrier into a band. In HSE06 the triplet at −1 is 0.18 eV higher than the closed shell. No state with opposed spins and no net moment was sought.", "In the study in r²SCAN, the last electron at a charge of −1 is bound hardly more deeply, if at all, than one that traps itself in the perfect crystal, which gains perhaps 0.23 eV with its self-interaction avoided. So it may belong or pass to the host, and that charge may not be stable.", "With two or more holes, this defect may have a lower structure than the search found, since the atoms around it can then bond or move in more ways than were tried. So the values that this is likeliest to change aren't given, and the others are for the structures that were found.", "The remaining notes are on the crystal's structure and ground state.", "Learned potentials relaxed some other structures of this formula and put them higher, and DFT didn't calculate them, so one may still be lower.", "At its size, the gap in r²SCAN is typically 20 to 40% too narrow, by our tests, and can be under half the real one."], "on_the_method": {"known_error": "Only two deep acceptors' levels were checked, which were 0.06 and 0.13 eV deeper than measured."}}, "run_times": {"this_property": ["Our DFT code, r²SCAN single point (20 atoms, 30 k-points): 29 s on 4 vCPUs (Intel Xeon).", "Our DFT code, HSE06 single point with band energies (20 atoms, 32 k-points, bands at 2 k-points): 2.7 min on 32 vCPUs (Intel Xeon).", "Our DFT code, r²SCAN single point with band energies (20 atoms, 42 k-points, bands at 4 k-points): 45 s on 4 vCPUs (Intel Xeon).", "Our DFT code, r²SCAN DFPT Γ-point phonons, permittivity and Born charges with their ground state (20 atoms, 48 k-points, further k-points of its own for the field's response): 3.3 min on 16 vCPUs (Intel Xeon).", "Our DFT code, r²SCAN DFPT Γ-point phonons with their ground state (20 atoms, 180 k-points): 4.6 min on 16 vCPUs (Intel Xeon).", "pydefect, finite-size charge corrections, 18 runs: 2 to 3 s each on 4 vCPUs (AMD EPYC), summing to 52 s.", "Our DFT code, r²SCAN relaxation of a supercell's atoms, to compare its spins, 4 runs (80 atoms, 1 k-point): from 88 s (2 steps) to 40 min (spin-polarised, 11 steps) on 4 vCPUs (Intel Xeon), summing to 50 min.", "Our DFT code, HSE06 single point of a supercell, to compare its spins, 5 runs (80 atoms, 1 k-point): from 3.4 min to 16 min (spin-polarised) on 4 vCPUs (Intel Xeon), summing to 40 min.", "Its runs, timed or not, include those on the perfect crystal, and the semilocal search for the defect's structures."]}}